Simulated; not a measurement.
{"formula": "KEu2CuS6", "space_group": "Fddd", "property": "magnetic ground state among collinear orders", "method": {"name": "r²SCAN", "program": "dft", "known_error": "On compounds whose moments are Eu's in our tests, it told rightly whether a magnet has a net moment or is an antiferromagnet in 40 of 65, gave a net moment to 25 of the 51 antiferromagnets, and gave moments to all 6 that have no magnetic order. Its competing phases and elements may have used any of our builds. Put on one zero, their energies agreed within 0.13 meV per atom in nine of ten, but about one magnetic run in fifty ended in another state."}, "notes": ["The moments are spins alone, and a site's is that within a sphere whose radius is about 0.4 of its atom's shortest bond.", "A label such as Eu1 counts that element's sites, in the structure's order.", "The polarisation is averaged over about 0.1 eV.", "r²SCAN can make the volume of a compound of divalent Eu 5% too small.", "r²SCAN can choose the wrong magnetic order in a metal."], "caution": "Some of these results are doubtful; see the notes after them.", "values": {"magnetic_order": "ferromagnetic", "kind_of_order_is_decided_in_this_method": false, "net_moment_μB_per_formula_unit": 12.0, "magnetisation_T": 0.58, "site_moments_μB": {"Eu1": 6.45, "Eu2": 6.43, "Cu": -0.2, "S1": -0.13, "S2": -0.09, "S3": -0.08}, "spin_polarisation_at_fermi_level_percent": 100, "whole_band_gap_of_the_insulating_spin_eV": 1.91, "list_of_orders": [{"order": "parallel spins", "energy_meV_per_magnetic_atom": 0}, {"order": "spins opposed in none of the Eu1–Eu2 pairs at 4.13 Å, none of the Eu1–Eu1 pairs at 4.25 Å, none of the Eu1–Eu2 pairs at 5.51 Å and all of the Eu2–Eu2 pairs at 7.65 Å", "energy_meV_per_magnetic_atom": 2.6}, {"order": "spins opposed in 1/4 of the Eu1–Eu2 pairs at 4.13 Å, none of the Eu1–Eu1 pairs at 4.25 Å, 1/4 of the Eu1–Eu2 pairs at 5.51 Å and half of the Eu2–Eu2 pairs at 7.65 Å", "energy_meV_per_magnetic_atom": 13.4}, {"order": "spins opposed in none of the Eu1–Eu2 pairs at 4.13 Å, half of the Eu1–Eu1 pairs at 4.25 Å, all of the Eu1–Eu2 pairs at 5.51 Å and none of the Eu2–Eu2 pairs at 7.65 Å", "energy_meV_per_magnetic_atom": 25}]}, "structure": {"origin_choice": 2, "cell": {"a": 8.254, "b": 11.014, "c": 42.484}, "sites": [["K", "16f", 0.125, 0.3622, 0.125], ["Eu", "16g", 0.125, 0.125, 0.0293], ["Eu", "16g", 0.125, 0.125, 0.5349], ["Cu", "16g", 0.125, 0.125, 0.4579], ["S", "32h", 0.1126, 0.3735, 0.015], ["S", "32h", 0.1105, 0.2907, 0.3236], ["S", "32h", 0.1049, 0.2739, 0.831]], "relaxed_in": "r²SCAN", "starting_structure": "a calculated one from the Materials Project"}, "ground_state": {"method": "r²SCAN", "program": "dft", "energy_above_hull_meV_per_atom": 34}, "notes_on_the_results": {"notes": ["By their coarse meshes of k-points, the list's energies can be several meV off.", "The magnetic order is undecided, since the lowest states are too close to rank with confidence. One of them has opposed spins and no net moment, and the values are for another. The pairs that S bridges at over 140° are Eu–S–Eu at 5.51 Å (150°).", "This is the lowest state found from 39 collinear starts. The list's distances and energies, per Eu, are from rougher runs with fewer k-points, on the structure relaxed from parallel spins. With the full k-points, and relaxed only where that promised a gain, the best other state lies 2.6 meV per Eu higher. The list leaves out further states, from +15.8 up.", "It is a half-metal, with its gap in the minority spin. r²SCAN puts europium's filled 4f states too high, which often closes a gap, and then makes its magnetic order and spin polarisation unreliable. In that functional the crystal's electrons nearly fill whole bands, so the real one may well be a semiconductor."]}}